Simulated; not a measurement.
{"stack_from_the_bottom_up": "Ir(111) | Ni2Si(010)", "subject": "The electrical resistance and the adhesion of a clean, sharp join of two conductors, as at the floor of a via in a chip's wiring.", "series": ["Sharp joins with Ir(111) (what changes is the other conductor, and with it the match of the lattices)", "Sharp joins with Ni2Si(010) (what changes is the other conductor, and with it the match of the lattices)"], "method": {"structure": "Plane-wave PAW r²SCAN in our DFT code, at 0 K, with a smooth cutoff centred on 570 eV and no spin–orbit coupling. The slab has 139 atoms and 70 Å², with vacuum beyond it and a dipole correction. Its crystals share one plane lattice, at which each bulk was relaxed along the normal. Each lead's outer planes keep that bulk's spacing, and the upper ones move as one block. The rest was relaxed with 12 k-points in the plane and 0.2 eV of Gaussian smearing, without spin.", "search": "The learned potentials PET-MAD-XS and PET-MAD proposed forms, in 360 relaxations and short anneals. Those varied each crystal's translation and twin, and the number of each lead's atoms at its face (by whole formula units), which come from or go to its bulk. 2 of 2 independent searches ended within 0.01 J/m² of PET-MAD's lowest. r²SCAN relaxed 4 forms, and the lowest that kept both leads' crystals whole is given. The faces, their terminations and orientation, and the repeat were chosen, and not searched. The interfaces were kept sharp, so mixing and reaction weren't tried.", "resistance": "Landauer transmission at zero bias between two semi-infinite perfect crystals, from plane-wave PAW DFT in our DFT code, in r²SCAN, PBEsol, LAK (the meta-GGA of Lebeda, Aschebrock and Kümmel) and PBEsol+SOC (with spin–orbit coupling), all on one structure. The junction's potential comes from a slab of 254 atoms, with about 15 Å or more of each crystal, k-points that span 38 Å or more, a Gaussian smearing of 0.1 eV and no search for lower electronic states. Each crystal's potential comes from a bulk run of its own. The plane waves fade out smoothly around 570 eV in r²SCAN, 360 eV in PBEsol, 570 eV in LAK and 360 eV in PBEsol+SOC. The conductance per area, G, is averaged over the electrons' energies at 300 K, with the atoms at rest, and is summed over 72 inequivalent k-points in r²SCAN, on a fixed mesh of 14×10. With G₁ and G₂ the perfect crystals' ballistic conductances, the specific resistance is 1/G − (1/G₁ + 1/G₂)/2, a formula that takes the arriving electrons' directions to be randomised. 1 fΩ m² is 10⁻¹⁵ Ω m².", "adhesion": "The work of adhesion parts two materials. A bare lead is left with a perfect, pure face, for which any atoms come from or go to its bulk. Each half keeps the stack's plane lattice, and was shaken and relaxed by r²SCAN, with no search for reconstructions. The energies are single points with 26 k-points and 0.15 eV of smearing, extrapolated to none, each with a search for lower electronic states, which tries other magnetic orders in r²SCAN only. PBEsol and RPBE use r²SCAN's structures, scaled evenly to their own mean volume of the two leads."}, "checks_and_errors": {"resistance": "This method missed its lab check. On sharp joins of 27 pairs of elemental metals, the main method differed from the resistances measured in cold, mostly sputtered multilayers by a factor of 1.8 on average, with 16 too high, and several off by over threefold. A magnet counted by a quarter of the sum of its two spins' resistances. Without the 4 pairs that mix most in those samples the mean factor was 1.6. Where two pairs' measurements differ by over 75%, it ordered them rightly 83% of the time. Through a layer of h-BN it was many orders of magnitude under the one measurement, whose transferred sheet may not have been in clean contact. We found no usable measurement for a conducting liner, a residue or a compound's join. As a second code, SIESTA with TBtrans repeated 88 of our smaller junctions in PBEsol, on the same structures and by the same formula. Of those, 53 had a liner or residue, and 81 were drawn at random. It gave no result on 2 more. It hadn't finished 2 more. Our DFT code's whole resistance differed from SIESTA's by a median 1.9%, and by at most 17%.", "adhesion": "Works of adhesion missed our lab check, on 12 similar pairs, nearly all with Cu. Clean cells at 0 K differed from the measurements, most of which were made hot, by 99% of their size on average (10 too high).", "our_tests_of_these_stacks": "In 12 stacks, longer leads with refined k-points moved the resistance by under 4%, but by 9% through graphene. In eight, denser k-points moved the work by under 1%. Relaxing 4 Å more of each lead moved the work by up to 3%, and the resistance by up to 4% in six joins and by 5, 9 and 21% through three crystalline films. In 12 joins drawn at random, a search of twice the effort from another seed found a form over 0.01 J/m² lower once, by 0.02 J/m². Another orientation can change both values far more. ", "limits": "A real join is often rough, mixed or contaminated. A small repeat has no widely spaced misfit dislocations, and fixes the crystals' orientation and strain."}, "layers_in_r²SCAN": {"lower Ir": {"crystal": "fcc", "surface_cells": 11, "principal_strains_in_the_plane_percent": [1.1, -2.0], "strain_along_the_normal_percent": 0.2}, "upper Ni2Si": {"crystal": "δ phase", "axes_of_its_indices_A": [4.9, 3.7, 7.0], "surface_cells": 2, "principal_strains_in_the_plane_percent": [2.0, -1.1], "strain_along_the_normal_percent": -0.4, "least_angle_between_its_closest_rows_and_those_of_the_crystal_below_deg": 1}, "atoms_added_to_the_lower_and_the_upper_lead's_perfect_face": [0, 0]}, "resistance": {"by_method": {"r²SCAN": {"specific_resistance_fOhm_m2": 1.16, "conductance_per_fOhm_m2": 0.4578, "perfect_crystal's_ballistic_conductance_per_fOhm_m2": {"lower Ir": 1.91, "upper Ni2Si": 0.659}, "percent_of_channels_reflected": {"lower Ir": 76.0, "upper Ni2Si": 30.5}, "percent_that_must_reflect_for_want_of_a_channel_at_the_same_wavevector_of_this_cell": {"lower Ir": 66.0, "upper Ni2Si": 0.0}, "change_in_the_resistance_on_every_other_k_point_percent": -0.8}, "PBEsol": {"specific_resistance_fOhm_m2": 1.15, "conductance_per_fOhm_m2": 0.4629, "perfect_crystal's_ballistic_conductance_per_fOhm_m2": {"lower Ir": 1.92, "upper Ni2Si": 0.664}, "percent_of_channels_reflected": {"lower Ir": 75.9, "upper Ni2Si": 30.3}, "percent_that_must_reflect_for_want_of_a_channel_at_the_same_wavevector_of_this_cell": {"lower Ir": 65.0, "upper Ni2Si": 0.0}, "change_in_the_resistance_on_every_other_k_point_percent": -0.6}, "LAK": {"specific_resistance_fOhm_m2": 1.21, "conductance_per_fOhm_m2": 0.4442, "perfect_crystal's_ballistic_conductance_per_fOhm_m2": {"lower Ir": 1.87, "upper Ni2Si": 0.646}, "percent_of_channels_reflected": {"lower Ir": 76.3, "upper Ni2Si": 31.3}, "percent_that_must_reflect_for_want_of_a_channel_at_the_same_wavevector_of_this_cell": {"lower Ir": 66.0, "upper Ni2Si": 0.0}, "change_in_the_resistance_on_every_other_k_point_percent": -0.6}, "PBEsol+SOC": {"specific_resistance_fOhm_m2": 1.16, "conductance_per_fOhm_m2": 0.4563, "perfect_crystal's_ballistic_conductance_per_fOhm_m2": {"lower Ir": 1.83, "upper Ni2Si": 0.662}, "percent_of_channels_reflected": {"lower Ir": 75.1, "upper Ni2Si": 31.1}, "percent_that_must_reflect_for_want_of_a_channel_at_the_same_wavevector_of_this_cell": {"lower Ir": 64.0, "upper Ni2Si": 0.0}, "change_in_the_resistance_on_every_other_k_point_percent": -0.4}}, "range_across_methods_as_percent_of_their_mean": 5.4, "what_it_adds_to_a_via_of_10_by_10_nm_in_r²SCAN_ohm": 11.6, "specific_resistance_if_the_join_scattered_every_electron_at_random_from_r²SCAN's_leads_fOhm_m2": 1.02}, "adhesion": {"lower Ir | upper Ni2Si": {"work_of_adhesion_J_m2": {"r²SCAN": 4.27, "PBEsol": 4.49, "RPBE": 3.47}, "work_functions_of_the_parted_faces_in_r²SCAN_eV": {"lower half": 5.57, "upper half": 4.98}}}, "with_copper_for_comparison": {"Cu(111) | Ir(111)": {"specific_resistance_fOhm_m2": {"r²SCAN": 0.486, "PBEsol": 0.488, "LAK": 0.503, "PBEsol+SOC": 0.496}, "work_of_adhesion_J_m2": {"r²SCAN": 3.39, "PBEsol": 3.57, "RPBE": 2.62}}, "Cu(111) | Ni2Si(010)": {"specific_resistance_fOhm_m2": {"r²SCAN": 0.943, "PBEsol": 0.93, "LAK": 0.982}, "work_of_adhesion_J_m2": {"r²SCAN": 3.07, "PBEsol": 3.25, "RPBE": 2.3}}}, "bonds_and_charges_in_r²SCAN": {"lower Ir | upper Ni2Si": {"spacing_of_the_two_first_layers_A": 2.11, "their_ranges_of_heights_A": [0.23, 0.29], "pairs_of_the_two_materials": {"Ir-Si": {"shortest_A": 2.39, "within_3.02_A": {"per_nm2": 15.8, "mean_A": 2.55}}, "Ir-Ni": {"shortest_A": 2.43, "within_3.25_A": {"per_nm2": 34.4, "mean_A": 2.69}}}, "atoms_at_the_interface": {"lower Ir": {"Ir": {"atoms": 11, "mean_bader_charge_e": -0.29}}, "upper Ni2Si": {"Si": {"atoms": 4, "mean_bader_charge_e": 0.93}, "Ni": {"atoms": 8, "mean_bader_charge_e": -0.11}}}}, "the leads' deeper relaxed planes": {"lower Ir": {"Ir": {"atoms": 22, "mean_bader_charge_e": 0.01}}, "upper Ni2Si": {"Si": {"atoms": 12, "mean_bader_charge_e": 0.55}, "Ni": {"atoms": 24, "mean_bader_charge_e": -0.27}}}, "net_bader_charge_e_per_nm2": {"lower Ir": -4.4, "upper Ni2Si": 4.4}}, "notes": ["In r²SCAN and LAK: a crystal's potential in the slab strays from its bulk's by over 0.15 eV somewhere, so the slab may be too short."], "structure": {"about": "The relaxed slab. Its first 22 atoms and its next 36 are perfect crystal, which the lower and the upper lead continue.", "cell_A": [[7.101, 0.0, 0.0], [0.2569, 9.8263, 0.0], [0.0, 0.0, 36.0]], "atoms_A": [["Ir", 2.966, 4.745, 8.725], ["Ir", 2.391, 7.425, 8.725], ["Ir", 1.558, 0.279, 8.725], ["Ir", 0.983, 2.958, 8.725], ["Ir", 0.407, 5.638, 8.725], ["Ir", 6.933, 8.318, 8.725], ["Ir", 6.1, 1.172, 8.725], ["Ir", 5.525, 3.852, 8.725], ["Ir", 4.949, 6.532, 8.725], ["Ir", 4.374, 9.212, 8.725], ["Ir", 3.542, 2.065, 8.725], ["Ir", 1.932, 5.931, 6.5], ["Ir", 1.357, 8.611, 6.5], ["Ir", 0.524, 1.465, 6.5], ["Ir", 7.05, 4.145, 6.5], ["Ir", 6.475, 6.825, 6.5], ["Ir", 5.899, 9.504, 6.5], ["Ir", 5.067, 2.358, 6.5], ["Ir", 4.491, 5.038, 6.5], ["Ir", 3.916, 7.718, 6.5], ["Ir", 3.083, 0.572, 6.5], ["Ir", 2.508, 3.251, 6.5], ["Si", 5.693, 2.868, 24.876], ["Si", 5.821, 7.781, 24.876], ["Si", 3.85, 5.327, 24.876], ["Si", 3.722, 0.414, 24.876], ["Ni", 0.866, 2.067, 24.876], ["Ni", 0.995, 6.98, 24.876], ["Ni", 1.553, 4.521, 24.876], ["Ni", 1.681, 9.434, 24.876], ["Ni", 3.389, 2.685, 24.876], ["Ni", 3.517, 7.598, 24.876], ["Ni", 6.163, 5.141, 24.876], ["Ni", 6.034, 0.228, 24.876], ["Si", 0.311, 5.735, 26.717], ["Si", 0.182, 0.821, 26.717], ["Si", 2.153, 3.276, 26.717], ["Si", 2.281, 8.189, 26.717], ["Ni", 5.137, 6.536, 26.717], ["Ni", 5.008, 1.623, 26.717], ["Ni", 4.45, 4.082, 26.717], ["Ni", 4.579, 8.995, 26.717], ["Ni", 2.615, 5.918, 26.717], ["Ni", 2.486, 1.005, 26.717], ["Ni", 6.941, 3.462, 26.717], ["Ni", 7.07, 8.375, 26.717], ["Si", 5.693, 2.868, 28.558], ["Si", 5.821, 7.781, 28.558], ["Si", 3.85, 5.327, 28.558], ["Si", 3.722, 0.414, 28.558], ["Ni", 0.866, 2.067, 28.558], ["Ni", 0.995, 6.98, 28.558], ["Ni", 1.553, 4.521, 28.558], ["Ni", 1.681, 9.434, 28.558], ["Ni", 3.389, 2.685, 28.558], ["Ni", 3.517, 7.598, 28.558], ["Ni", 6.163, 5.141, 28.558], ["Ni", 6.034, 0.228, 28.558], ["Ir", 6.091, 1.208, 15.343], ["Ir", 5.483, 3.853, 15.381], ["Ir", 4.906, 6.549, 15.541], ["Ir", 4.358, 9.227, 15.484], ["Ir", 3.488, 2.058, 15.309], ["Ir", 2.918, 4.741, 15.378], ["Ir", 2.332, 7.454, 15.345], ["Ir", 1.528, 0.338, 15.326], ["Ir", 0.939, 3.017, 15.342], ["Ir", 0.397, 5.644, 15.375], ["Ir", 6.951, 8.362, 15.514], ["Ir", 5.024, 2.368, 13.143], ["Ir", 4.449, 5.054, 13.146], ["Ir", 3.892, 7.718, 13.187], ["Ir", 3.063, 0.566, 13.138], ["Ir", 2.465, 3.264, 13.121], ["Ir", 1.898, 5.948, 13.17], ["Ir", 1.334, 8.627, 13.159], ["Ir", 0.484, 1.487, 13.144], ["Ir", 6.993, 4.173, 13.148], ["Ir", 6.437, 6.843, 13.191], ["Ir", 5.864, 9.497, 13.163], ["Ir", 3.992, 3.559, 10.928], ["Ir", 3.421, 6.242, 10.931], ["Ir", 2.848, 8.906, 10.922], ["Ir", 2.015, 1.763, 10.926], ["Ir", 1.431, 4.46, 10.928], ["Ir", 0.859, 7.134, 10.939], ["Ir", 0.288, 9.806, 10.933], ["Ir", 6.553, 2.666, 10.926], ["Ir", 5.975, 5.358, 10.929], ["Ir", 5.407, 8.021, 10.937], ["Ir", 4.577, 0.869, 10.927], ["Si", 6.122, 2.603, 17.337], ["Si", 5.881, 7.59, 17.511], ["Si", 3.784, 5.472, 17.483], ["Si", 3.412, 0.662, 17.39], ["Ni", 1.36, 1.989, 17.554], ["Ni", 1.016, 6.958, 17.556], ["Ni", 1.486, 4.478, 17.535], ["Ni", 1.477, 9.354, 17.628], ["Ni", 3.762, 3.165, 17.458], ["Ni", 3.553, 7.751, 17.556], ["Ni", 6.077, 5.136, 17.549], ["Ni", 5.76, 0.055, 17.549], ["Si", 0.306, 5.675, 19.332], ["Si", 0.118, 0.857, 19.223], ["Si", 2.315, 3.251, 19.291], ["Si", 2.265, 8.203, 19.384], ["Ni", 5.133, 6.574, 19.425], ["Ni", 4.942, 1.69, 19.212], ["Ni", 4.566, 4.163, 19.456], ["Ni", 4.579, 9.03, 19.402], ["Ni", 2.62, 5.954, 19.352], ["Ni", 2.456, 0.907, 19.442], ["Ni", 7.016, 3.364, 19.275], ["Ni", 7.039, 8.378, 19.386], ["Si", 5.726, 2.832, 21.14], ["Si", 5.801, 7.854, 21.215], ["Si", 3.858, 5.351, 21.212], ["Si", 3.728, 0.411, 21.224], ["Ni", 0.887, 2.044, 21.171], ["Ni", 0.962, 6.957, 21.194], ["Ni", 1.58, 4.495, 21.136], ["Ni", 1.636, 9.408, 21.262], ["Ni", 3.415, 2.679, 21.188], ["Ni", 3.5, 7.603, 21.215], ["Ni", 6.186, 5.103, 21.196], ["Ni", 6.039, 0.309, 21.134], ["Si", 0.317, 5.705, 23.032], ["Si", 0.171, 0.836, 23.023], ["Si", 2.157, 3.285, 23.018], ["Si", 2.265, 8.161, 23.049], ["Ni", 5.155, 6.533, 23.027], ["Ni", 5.011, 1.623, 23.024], ["Ni", 4.457, 4.077, 23.037], ["Ni", 4.567, 8.989, 23.047], ["Ni", 2.613, 5.902, 23.036], ["Ni", 2.48, 1.018, 23.044], ["Ni", 6.944, 3.437, 23.023], ["Ni", 7.065, 8.394, 23.04]]}, "run_times": ["r²SCAN relaxation of a bulk crystal, in our DFT code (1 atoms): 6 s on 8 vCPUs (AMD EPYC).", "r²SCAN relaxation of a bulk crystal, in our DFT code (12 atoms): 108 s on 16 vCPUs (Intel Xeon).", "r²SCAN relaxation of the bulk crystals on their common plane lattice, in our DFT code (12 atoms): 92 s on 16 vCPUs (AMD EPYC).", "search for the stack's forms with the learned potentials PET-MAD-XS and PET-MAD, 2 runs (139 atoms): 1,142 to 1,164 s each on 16 vCPUs (AMD EPYC).", "r²SCAN relaxation of the stack, in our DFT code, 4 runs (138 to 139 atoms): 782 to 1,685 s each on 16 vCPUs (AMD EPYC, Intel Xeon).", "r²SCAN single point of a strained bulk crystal, in our DFT code (1 atoms): 59 s on 16 vCPUs (AMD EPYC).", "r²SCAN single point, in our DFT code (139 atoms): 1,553 s on 32 vCPUs (AMD EPYC).", "r²SCAN relaxation of one of the parted halves, in our DFT code, 2 runs (55 to 84 atoms): 141 to 337 s each on 16 vCPUs (AMD EPYC, Intel Xeon).", "r²SCAN single point, in our DFT code, in which at least one calculation stopped for want of memory: 2,794 s on 16 vCPUs (Intel Xeon).", "r²SCAN single point, in our DFT code (55 atoms): 48 s on one H100.", "PBEsol relaxation of a bulk crystal, in our DFT code (1 atoms): 5 s on 8 vCPUs (AMD EPYC).", "PBEsol relaxation of a bulk crystal, in our DFT code (12 atoms): 30 s on 16 vCPUs (AMD EPYC).", "PBEsol single point, in our DFT code, 2 runs (55 to 84 atoms): 537 to 1,388 s each on 16 vCPUs (AMD EPYC, Intel Xeon).", "RPBE relaxation of a bulk crystal, in our DFT code (1 atoms): 5 s on 8 vCPUs (AMD EPYC).", "RPBE relaxation of a bulk crystal, in our DFT code (12 atoms): 26 s on 16 vCPUs (AMD EPYC).", "RPBE single point, in our DFT code, 2 runs (55 to 84 atoms): 830 to 1,110 s each on 16 vCPUs (Intel Xeon).", "r²SCAN single point, in our DFT code (84 atoms): 1,336 s on 16 vCPUs (AMD EPYC).", "PBEsol single point, in our DFT code (139 atoms): 49 s on one H100.", "RPBE single point, in our DFT code (139 atoms): 53 s on one H100.", "r²SCAN transmission in our DFT code (254 atoms): 284 s on one H100.", "PBEsol transmission in our DFT code (254 atoms): 114 s on one H100.", "LAK transmission in our DFT code (254 atoms): 287 s on one H100.", "PBEsol+SOC transmission in our DFT code (254 atoms): 672 s on one H100."]}